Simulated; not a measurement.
{"formula": "K4CdO3", "space_group": "Cc", "property": "spin–orbit splittings at the band edges", "method": {"name": "r²SCAN with spin–orbit coupling", "program": "dft", "known_error": "In our tests on 11 semiconductors with no atom heavier than tellurium, r²SCAN's split-off energies were typically 5% under the measured ones (in Carrier and Wei, arXiv:cond-mat/0403409), while its gaps are usually too narrow, and its spin splittings have had only one test against measurement (Sakano et al., arXiv:1205.3005)."}, "notes": ["The bands, and so the gap, were made self-consistent with spin–orbit coupling, with no atom moved.", "The remaining notes are on the crystal's structure and ground state.", "The gap of an oxide of Zn, Cd, In or tetravalent Sn in r²SCAN is often half the real one."], "values": {"r²SCAN_gap_without_the_coupling_eV": 1.51, "r²SCAN_gap_with_the_coupling_eV": 1.51, "valence_top_at": "Γ", "conduction_bottom_at": "Γ", "valence_spin_splitting_meV": 3, "valence_spin_splitting_coefficient_α_eV_Å": "under 0.05", "conduction_spin_splitting_meV": 0, "conduction_spin_splitting_coefficient_α_eV_Å": "under 0.05"}, "structure": {"cell": {"a": 12.37, "b": 6.665, "c": 9.308, "beta": 113.63}, "sites": [["K", "4a", 0, 0.1595, 0], ["K", "4a", 0.0969, 0.331, 0.6824], ["K", "4a", 0.1944, 0.2176, 0.3987], ["K", "4a", 0.2717, 0.3419, 0.0823], ["Cd", "4a", 0.3694, 0.1421, 0.8002], ["O", "4a", 0.0369, 0.4933, 0.3962], ["O", "4a", 0.2056, 0.0021, 0.157], ["O", "4a", 0.3243, 0.4423, 0.839]], "relaxed_in": "r²SCAN", "starting_structure": "a calculated one from the Alexandria database"}, "ground_state": {"method": "r²SCAN", "program": "dft", "energy_above_hull_meV_per_atom": 39, "magnetic_order": "none"}, "notes_on_the_results": {"notes": ["Without the coupling, neither edge is a threefold level that lies clear of the other bands, so no split-off energy is given.", "Spins at the valence edge: the band's two branches lie 2.6 meV apart. The edge lies 0.079 Å⁻¹ from Γ, where time reversal makes them meet, and under 1 meV higher than the band there. Near Γ they have no splitting that is linear in k, or one with a coefficient under 0.05 eV Å. The fit gives about 0.017, which is too small to be resolved here.", "Spins at the conduction edge: the band's two branches lie within 1 meV of each other. Near Γ they have no splitting that is linear in k, or one with a coefficient under 0.05 eV Å. The fit gives about 0.006, which is too small to be resolved here."]}, "run_times": {"this_property": ["r²SCAN+SOC single point with band energies (16 atoms, 30 k-points, with a search for the band edges over many further k-points): 2.4 min on 16 vCPUs (Intel Xeon)."]}}